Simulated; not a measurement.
{"formula": "Gd3ONSe2", "space_group": "C2/m", "property": "altermagnetism and spin splitting", "method": {"name": "r²SCAN", "program": "dft", "known_error": "Its classing of a given order agreed with a second analysis for all 137 antiferromagnets in our tests, so it is as sure as the calculated order and structure."}, "notes": ["These values belong to the calculated collinear order, which may well not be the real one, and another order would have others.", "The remaining notes are on the crystal's structure and ground state.", "The gap in r²SCAN is typically 20 to 30% too narrow, by our tests.", "r²SCAN can choose the wrong magnetic order, or give one to a crystal that really has none."], "caution": "The crystal's structure or ground state is in some doubt; see the notes after the results.", "values": {"is_altermagnet": false, "largest_spin_moment_within_a_sphere_μB": 6.86}, "structure": {"cell": {"a": 15.625, "b": 3.953, "c": 9.8, "beta": 97.49}, "sites": [["Gd", "4i", 0.0448, 0, 0.2611], ["Gd", "4i", 0.1963, 0, 0.6745], ["Gd", "4i", 0.3912, 0, 0.054], ["O", "4i", 0.4647, 0, 0.8608], ["N", "4i", 0.0972, 0, 0.8115], ["Se", "4i", 0.2124, 0, 0.1504], ["Se", "4i", 0.3714, 0, 0.5267]], "relaxed_in": "r²SCAN", "starting_structure": "a calculated one from the Materials Project"}, "ground_state": {"method": "r²SCAN", "program": "dft", "energy_above_hull_meV_per_atom": 1, "magnetic_order": "antiferromagnetic", "kind_of_order_is_decided_in_this_method": false}, "notes_on_the_results": {"notes": ["In the calculated order, spins are opposed in all of the Gd1–Gd3 pairs at 3.54 Å and in none of the Gd3–Gd3 pairs at 3.69 Å. An element's sites are numbered as they come in the structure. The real crystal's pattern can be another.", "It isn't an altermagnet, since a translation takes one spin's atoms to the other's, which makes the two spins' bands the same at every k-point. None of the orders that were searched is one.", "The remaining notes are on the crystal's structure and ground state.", "The magnetic order is undecided, since the lowest states are too close to rank with confidence."]}}